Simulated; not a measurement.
{"formula": "CaYSc", "space_group": "C2/m", "property": "a calculation that gave no result", "of": {"calculation": "the spins' linear response", "settings": {"transition": "Néel", "functional": "r2SCAN"}}, "method": {"name": "the spins' linear response, for the crystal as relaxed in r²SCAN", "program": "dft"}, "caution": "The crystal's structure or ground state is in some doubt; see the notes after the results.", "structure": {"cell": {"a": 12.275, "b": 3.688, "c": 9.356, "beta": 111.02}, "sites": [["Ca", "4i", 0.1565, 0, 0.0819], ["Y", "4i", 0.4999, 0, 0.3118], ["Sc", "4i", 0.1967, 0, 0.5922]], "relaxed_in": "r²SCAN", "starting_structure": "a calculated one from the Alexandria database"}, "ground_state": {"method": "r²SCAN", "program": "dft", "energy_above_hull_meV_per_atom": 98, "magnetic_order": "antiferromagnetic"}, "notes_on_the_results": {"notes": ["The calculation in r²SCAN gave no ordering temperature. The response couldn't be completed, as happens where a moment dies on the finer mesh or the state is unstable, so there are no values.", "The remaining notes are on the crystal's structure and ground state.", "Only some starts reach its moments, and DFT often gives such a metal moments that the real one lacks, so this one's may not be real."]}, "run_times": {"this_calculation": ["r²SCAN single point (12 atoms, 48 k-points, spin-polarised, light settings): 15 s on 4 vCPUs (AMD EPYC).", "r²SCAN single point with exchange couplings, stopped by an error (12 atoms, 216 k-points, spin-polarised): 15 min on 16 vCPUs (Intel Xeon).", "Together these used 4.0 vCPU-hours."]}}